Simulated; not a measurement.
{"material": "amorphous Mg₃₅Si₃₀B₂₇Al₈ oxynitride with 20% N", "nominal_atomic_percent": {"Al": 3.42, "B": 11.53, "Mg": 14.95, "N": 11.46, "O": 45.83, "Si": 12.82}, "how_its_cells_were_made": "The learned potential PET-MAD-S 1.6 cooled 6 melts of about 101 atoms (starting temperature 3400 to 4100 K) at 94 to 110 K/ps, with its pressure corrected to DFT's, to 45% of their starting temperature, and then to 300 K in a few ps. VASP, in r²SCAN+rVV10 without spin, then relaxed each glass's atoms and volume at 0 K. Springs kept the hot anions from pairing. So fast a quench leaves more disorder than a real glass has, and the composition may really crystallise or unmix.", "caution": "Some of these results are doubtful; see the notes after them.", "cell": "Number 2 of 6. One cell's values scatter about the glass's.", "atoms_in_the_cell": {"Al": 3, "B": 12, "Mg": 15, "N": 11, "O": 47, "Si": 13}, "structure": {"method": "A learned potential's quench, last relaxed in r²SCAN+rVV10 by our DFT code.", "cubic_cell_side_angstrom": 10.648, "positions_angstrom": {"Al": [[4.9, 2.36, 4.56], [1.75, 1.22, 8.07], [3.5, 6.4, 4.11]], "B": [[6.33, 1.98, 2.63], [7.89, 7.66, 5.17], [9.38, 9.65, 9.92], [5.85, 9.53, 8.06], [3.63, 3.16, 9.24], [6.83, 6.97, 1.75], [5.78, 6.46, 5.83], [5.12, 0.16, 6.11], [9.99, 6.61, 9.09], [0.64, 4.51, 5.94], [6.21, 3.98, 6.8], [1.2, 6.62, 7.2]], "Mg": [[8.57, 5.25, 6.66], [8.59, 5.18, 0.53], [2.06, 5.43, 9.4], [9.05, 5.81, 3.4], [4.85, 5.08, 10.13], [7.46, 10.25, 5.39], [10.31, 2.83, 9.91], [3.42, 2.08, 1.3], [0.1, 7.84, 1.04], [10.18, 2.02, 6.66], [6.39, 9.2, 10.41], [1.85, 9.78, 2.75], [1.83, 10.18, 0.15], [0.82, 8.85, 8.44], [3.57, 4.74, 6.49]], "N": [[8.22, 10.12, 10.57], [3.05, 2.05, 4.41], [0.66, 6.71, 8.56], [1.57, 5.47, 6.47], [6.04, 10.01, 6.78], [5.06, 9.95, 9.12], [2.28, 9.88, 4.65], [3.31, 1.89, 8.7], [10.14, 4.42, 2.04], [0.84, 3.91, 4.57], [10.31, 9.9, 2.51]], "O": [[0.04, 9.42, 10.34], [7.5, 5.98, 2.17], [1.09, 4.06, 10.47], [10.17, 4.04, 6.6], [8.85, 6.67, 8.17], [9.87, 7.38, 2.68], [2.22, 10.27, 8.84], [3.51, 4.39, 8.52], [6.7, 4.67, 10.58], [4.42, 6.42, 5.65], [8.63, 1.36, 5.45], [9.69, 6.65, 10.42], [6.46, 7.4, 5.15], [8.66, 6.48, 5.13], [4.03, 3.35, 10.55], [2.19, 8.49, 1.22], [8.82, 3.99, 9.45], [6.73, 2.64, 3.84], [6.78, 8.42, 8.56], [7.31, 2.02, 10.1], [6.26, 3.65, 8.23], [8.87, 3.81, 4.17], [2.03, 7.3, 4.2], [10.35, 1.87, 3.27], [6.37, 5.53, 6.71], [3.5, 6.48, 10.46], [9.62, 1.55, 0.8], [10.55, 8.68, 4.91], [1.53, 7.97, 6.75], [2.11, 3.56, 2.23], [9.35, 9.2, 8.54], [3.96, 6.75, 2.45], [6.24, 7.89, 1.16], [7.49, 3.54, 6.25], [1.35, 1.18, 6.35], [0.13, 1.65, 8.52], [3.6, 0.39, 0.32], [3.44, 4.63, 4.23], [1.54, 6.1, 1.4], [1.45, 0.84, 1.58], [8.26, 8.51, 6.34], [3.8, 0.42, 6.45], [8.12, 8.76, 4.07], [5.0, 2.15, 2.54], [7.22, 1.25, 1.91], [5.62, 0.77, 4.96], [5.1, 3.47, 6.04]], "Si": [[1.5, 8.48, 5.14], [10.28, 3.46, 3.44], [2.35, 3.49, 3.9], [8.23, 8.19, 7.88], [7.94, 2.72, 4.95], [3.81, 0.36, 9.36], [7.25, 3.56, 9.51], [9.68, 8.74, 3.53], [10.53, 0.82, 2.04], [2.94, 7.01, 1.24], [2.59, 0.7, 5.36], [1.04, 4.54, 1.37], [8.05, 1.02, 0.5]]}}, "density": {"method": "The volume that VASP's r²SCAN+rVV10 gave after the learned potential's quench.", "known_error": "It was 4% from the measured density (root mean square) in 45 oxide glasses and dense films.", "g_per_cm3": 2.54}, "thermal_conductivity": {"method": "Calculated by the harmonic theory of Allen and Feldman, in r²SCAN+rVV10 without spin, by our plane-wave PAW DFT code. That relaxed the cell's atoms again at its volume, to 0.003 eV/Å, and found its force constants by perturbation theory, at 500 eV and Γ. They were interpolated to 4×4×4 wavevectors, with the long-ranged forces of the Born charges. A mode's diffusivity sums its couplings to the others by the heat flux, and we gave that sum's delta function a Gaussian's standard deviation of 1.6 meV, which is four spacings of the lower half of the modes. The modes have Bose–Einstein statistics, and the structure is frozen at every temperature. Anharmonicity, the long free paths of sound waves, any electrons' heat and a film's interfaces are left out.", "known_error": "It usually reads low, and it failed its check on films. For about 55 bulk oxide glasses at room temperature, it gave a median 0.8 of the measured value, and 0.65 to 1.1 for eight in ten. About a quarter of those were measured as diffusivities, which we multiplied by our own heat capacities. For 19 oxide and nitride films the median was 0.8 too, but that range was 0.5 to 1.6, and it predicted the changes between one laboratory's films no better than assuming none. In–Zn and In–Ga–Zn oxides read 0.45 to 0.75, and no oxide of Hf or Zr could be checked. Other temperatures are nearly unchecked, and the cold values can be much lower still, as Si₃N₄'s was at 100 K.", "at_300_k_w_per_m_k": 0.991, "along_x_y_and_z_at_300_k_w_per_m_k": [0.967, 0.971, 1.03], "by_temperature_w_per_m_k": {"100 K": 0.456, "150 K": 0.665, "200 K": 0.811, "250 K": 0.915, "300 K": 0.991, "400 K": 1.09, "500 K": 1.15, "600 K": 1.19}}, "dielectric_response": {"method": "Perturbation theory in r²SCAN+rVV10 by our DFT code, on a shifted 2×2×2 mesh, with the ions' part from the harmonic modes at Γ. One soft mode can dominate that part in a cell.", "known_error": "These weren't themselves checked against measurements. In 356 oxide cells both constants were a median 2% above those of a method in VASP, whose static constant erred by about 25% against measured oxides. That one was 1.6 to 1.8 times too high for five of nine films with much La or Zr, and only 0.4 to 0.6 of the four highest measured constants, those of Nb₂O₅, SrTa₂O₆, LaLuO₃ and a bismuth borate.", "electronic_dielectric_constant": 2.67, "static_dielectric_constant": 6.26, "mean_born_charges_e": {"Al": 2.64, "B": 2.13, "Mg": 2.02, "N": -2.04, "O": -1.73, "Si": 3.08}}, "notes_on_the_results": {"caution": ["In this cell, as last relaxed in r²SCAN+rVV10 by our DFT code, boron has only two neighbours within 2 Å at 1 of 12 sites. The learned potential's fast quench often leaves such atoms, which a real glass needn't have. In r²SCAN+rVV10, cells with them typically have a harmonic mode at 1,800 to 2,100 cm⁻¹, which cells without them lack."]}, "run_times": ["r²SCAN+rVV10 relaxation, perturbation theory with a field and Allen–Feldman sums in our DFT code (101 atoms): 456 s on 16 vCPUs (AMD EPYC)."]}